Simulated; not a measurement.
{"formula": "MgIrPdGa", "space_group": "Pmmm", "property": "orbital make-up of the electronic states", "method": {"name": "r²SCAN, with Löwdin's projections of the states", "program": "our DFT code", "known_error": "In our tests on 61 crystals, our DFT code and VASP agreed within 0.05 eV on a centre and 1 point on a share nine times in ten, but another choice of orbitals often changes a share by 10 to 60% of itself, and typically moves a centre by 0.1 eV, or by 0.3 for an early metal's d and 0.7 for a metal's p."}, "notes": ["Our DFT code projects the states on free atoms' orbitals, made orthogonal by Löwdin's method, and our own script averages over energy, so counts and shares are approximate.", "A shell's centre is the mean energy of the middle 80% of its filled states, over all its element's atoms, and its marks are the means around their 10% and 90% points. Its count includes its share of the bonds, so a formally empty shell has one too.", "Energies are from the Fermi level, and states are counted down to −12 eV, or −17 for Ga 4s and Ga 4p. A shell may have gaps between its marks, so its centre is a mean and needn't be a level. Weight in a distant band can pull a mark far out, and the centre too.", "Densities of states are of both spins, and are converged to about 5%, except beside narrow peaks and in dips. Those at the Fermi level are averaged over about 0.1 eV, so beside a steep edge they take in its tail.", "The rest of the states lies in shells that aren't named, such as most elements' outer s, or in no orbital, as between the atoms. Most metals' empty p shells aren't projected on, so their neighbours' counts and shares take in part of that weight.", "These states are calculated without spin–orbit coupling, which would split Ir 5d."], "values": {"filled_shells": {"Ir 5d": {"electrons_per_atom": 8.3, "centre_eV": -2.97, "lower_mark_eV": -5.2, "upper_mark_eV": -1.4}, "Pd 4d": {"electrons_per_atom": 9.5, "centre_eV": -3.77, "lower_mark_eV": -5.4, "upper_mark_eV": -2.1}, "Ga 4s": {"electrons_per_atom": 1.1, "centre_eV": -7.89, "lower_mark_eV": -9.9, "upper_mark_eV": -3.7}, "Ga 4p": {"electrons_per_atom": 2.4, "centre_eV": -4.38, "lower_mark_eV": -7.5, "upper_mark_eV": -1.3}}, "states_at_the_fermi_level_per_eV_per_atom": 0.28, "mean_states_per_eV_per_atom_in_ranges_from_the_fermi_level": {"−1.5 to 0 eV": 0.29, "−0.3 to 0 eV": 0.25, "0 to 0.3 eV": 0.3, "0 to 1.5 eV": 0.35}, "shares_at_the_fermi_level_percent": {"Ir 5d": 33, "Ga 4p": 23, "Pd 4d": 19, "Ga 4s": 2, "the rest": 22}, "states_at_the_fermi_level_per_eV_per_atom_of_its_element": {"Ir 5d": 0.38, "Pd 4d": 0.21, "Ga 4s": 0.021, "Ga 4p": 0.26}}, "structure": {"cell": {"a": 3.044, "b": 4.273, "c": 4.427}, "sites": [["Mg", "1a", 0, 0, 0], ["Ir", "1d", 0.5, 0, 0.5], ["Pd", "1f", 0.5, 0.5, 0], ["Ga", "1g", 0, 0.5, 0.5]], "relaxed_in": "r²SCAN", "starting_structure": "a calculated one from the Alexandria database"}, "ground_state": {"method": "r²SCAN", "program": "our DFT code", "energy_above_hull_meV_per_atom": 0, "magnetic_order": "none"}, "notes_on_the_results": {"notes": ["Within 1.5 eV of the Fermi level the density of states, per eV and atom and averaged over about 0.1 eV, is highest (0.86) at the lower end of that range. Within 1.5 eV of the Fermi level it is lowest (0.16) at −0.60 eV."]}, "run_times": {"this_property": ["Our DFT code, r²SCAN single point with density of states (4 atoms, 768 k-points, 4,950-point k-mesh for the density of states): 37 s on 4 vCPUs (AMD EPYC)."]}}